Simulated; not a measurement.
{"material": "amorphous Al₀.₆Mg₀.₄O₀.₉₅N₀.₂₄ on GaN", "family": "amorphous insulators on GaN and silicon carbide", "design": {"channel": "GaN", "host": "Al", "guest": "Mg", "share": 0.4, "nitrogen": 0.2}, "what": "one periodic stack of amorphous Al₀.₆Mg₀.₄O₀.₉₅N₀.₂₄ and GaN(0001), with two interfaces", "formula": "Al39Ga120Mg26H18N137O68", "method": "Quenched from the melt with the learned potential PET-MAD, and partly relaxed in r²SCAN with the channel's inner planes held. The barriers use this stack's line-up, HSE06 edges for the channel, and dielectric-dependent PBE0 edges for the vibrating glass. The channel is two mirrored halves, whose backs are capped with hydrogen and face each other across a gap.", "check_against_measurements": {"summary": "Barriers for holes were compared with 18 photoemission values from three groups, mostly of simple oxides on GaN. A change of insulator within one group's values was 0.63 eV off, against 1.03 eV for predicting no change, but among the metal oxides alone it was hardly better than predicting no change. Barriers for electrons failed the same check (1.6 eV off, no better than no change), and oxynitrides, the interface's own dipole and the other properties are unchecked.", "properties": {"barrier for holes": {"bar": "missed, with an error in a change of 0.63 eV, where 0.5 was allowed and predicting no change gives 1.03", "least_change_taken_as_resolved": "0.65 eV"}}, "failed": {"barrier for electrons": "an error in a change of 1.63 eV, against a bar of 0.50 and 1.60 for predicting no change"}}, "known_limit": "Against 12 measured cases on GaN and SiC, ten of this method's conduction edges were within about 0.8 eV, as often high as low. MgO's was about 3 eV too low, and that of an oxide of Al and Ti 1.5 eV too high. So a change in the barrier for electrons between insulators was no better than predicting none.", "caveats": ["By our own rule, a cell is partly crystallised if its cations' strongest Bragg peak is over half a perfect crystal's. Glassy ones have 0.15 to 0.4 of it, and some lie between.", "The hybrid's gaps of these glasses can miss those of real films by about 2 eV either way. Silica's is 9.9 eV against a measured 8.9 (Afanas'ev and Stesmans, 2000), and MgO's barriers on GaN are 2.3 eV for holes and 0.1 for electrons, against a measured 1.2 and 2.8 (Supardan and colleagues, 2019)."], "against_photoemission": "This very pair wasn't compared. In the check's Al₂O₃ on GaN, the insulator's conduction edge over the channel's valence edge is 0.13 eV above the median of 3 series of measurements (whose values span 0.8 eV), and the barrier for holes is within 0.1 eV of the median of 2 series of measurements (whose values span 0.8 eV). In the check's Al₀.₆₄Ti₀.₃₆O₁.₆₈ on GaN, the insulator's conduction edge over the channel's valence edge is 1.55 eV above one group's measured value, and the barrier for holes is 0.66 eV above one group's measured value. Nitrogen moves the valence edge, and this design may miss by another amount.", "quench_ps": 13.8, "partly_crystallised": false, "strongest_bragg_peak_of_the_cations": 0.275, "barriers_ev": {"electrons": 1.119, "holes": 1.007}, "r2scan_gap_at_one_k_point_ev": 1.534, "largest_force_left_ev_angstrom": 0.07, "structure_from_learned_potential": {"lattice_angstrom": [[9.567, 5.524, 0.0], [-9.567, 5.524, 0.0], [0.0, 0.0, 47.778]], "sites_fractional": [["Ga", 0.0083, 0.5066, 0.5873], ["Ga", 0.1735, 0.8421, 0.585], ["Ga", 0.0023, 0.003, 0.587], ["Ga", 0.164, 0.3324, 0.5897], ["Ga", 0.3325, 0.6701, 0.5869], ["Ga", 0.3336, 0.173, 0.5864], ["Ga", 0.4962, 0.5001, 0.5827], ["Ga", 0.6674, 0.8326, 0.5884], ["Ga", 0.5058, 0.0061, 0.5865], ["Ga", 0.6675, 0.3344, 0.5851], ["Ga", 0.835, 0.6675, 0.5848], ["Ga", 0.839, 0.1788, 0.5904], ["N", 0.171, 0.6747, 0.5728], ["N", 0.3395, 0.0086, 0.5734], ["N", 0.1661, 0.1686, 0.5735], ["N", 0.3284, 0.5012, 0.5735], ["N", 0.5033, 0.8356, 0.5748], ["N", 0.5005, 0.3346, 0.5723], ["N", 0.6681, 0.6695, 0.5732], ["N", 0.833, 0.0022, 0.5759], ["N", 0.6711, 0.1696, 0.5733], ["N", 0.8371, 0.5018, 0.5736], ["N", 0.0021, 0.836, 0.5737], ["N", 0.0043, 0.3391, 0.5739], ["Ga", 0.167, 0.6671, 0.5324], ["Ga", 0.3347, 0.0016, 0.5325], ["Ga", 0.1665, 0.1675, 0.5329], ["Ga", 0.3307, 0.4994, 0.5327], ["Ga", 0.5006, 0.8333, 0.5332], ["Ga", 0.4999, 0.3325, 0.5319], ["Ga", 0.6671, 0.6679, 0.5322], ["Ga", 0.833, 0.0009, 0.5339], ["Ga", 0.6681, 0.1667, 0.5328], ["Ga", 0.8344, 0.4998, 0.5326], ["Ga", 0.0005, 0.8342, 0.5325], ["Ga", 0.0005, 0.3336, 0.5334], ["N", 0.0, 0.5, 0.5195], ["N", 0.1667, 0.8333, 0.5195], ["N", 0.0, 0.0, 0.5195], ["N", 0.1667, 0.3333, 0.5195], ["N", 0.3333, 0.6667, 0.5195], ["N", 0.3333, 0.1667, 0.5195], ["N", 0.5, 0.5, 0.5195], ["N", 0.6667, 0.8333, 0.5195], ["N", 0.5, 0.0, 0.5195], ["N", 0.6667, 0.3333, 0.5195], ["N", 0.8333, 0.6667, 0.5195], ["N", 0.8333, 0.1667, 0.5195], ["Ga", 0.0, 0.5, 0.4785], ["Ga", 0.1667, 0.8333, 0.4785], ["Ga", 0.0, 0.0, 0.4785], ["Ga", 0.1667, 0.3333, 0.4785], ["Ga", 0.3333, 0.6667, 0.4785], ["Ga", 0.3333, 0.1667, 0.4785], ["Ga", 0.5, 0.5, 0.4785], ["Ga", 0.6667, 0.8333, 0.4785], ["Ga", 0.5, 0.0, 0.4785], ["Ga", 0.6667, 0.3333, 0.4785], ["Ga", 0.8333, 0.6667, 0.4785], ["Ga", 0.8333, 0.1667, 0.4785], ["N", 0.1667, 0.6667, 0.4651], ["N", 0.3333, 1.0, 0.4651], ["N", 0.1667, 0.1667, 0.4651], ["N", 0.3333, 0.5, 0.4651], ["N", 0.5, 0.8333, 0.4651], ["N", 0.5, 0.3333, 0.4651], ["N", 0.6667, 0.6667, 0.4651], ["N", 0.8333, 1.0, 0.4651], ["N", 0.6667, 0.1667, 0.4651], ["N", 0.8333, 0.5, 0.4651], ["N", 0.0, 0.8333, 0.4651], ["N", 1.0, 0.3333, 0.4651], ["Ga", 0.1667, 0.6667, 0.4242], ["Ga", 0.3333, 1.0, 0.4242], ["Ga", 0.1667, 0.1667, 0.4242], ["Ga", 0.3333, 0.5, 0.4242], ["Ga", 0.5, 0.8333, 0.4242], ["Ga", 0.5, 0.3333, 0.4242], ["Ga", 0.6667, 0.6667, 0.4242], ["Ga", 0.8333, 1.0, 0.4242], ["Ga", 0.6667, 0.1667, 0.4242], ["Ga", 0.8333, 0.5, 0.4242], ["Ga", 0.0, 0.8333, 0.4242], ["Ga", 1.0, 0.3333, 0.4242], ["N", 0.0, 0.5, 0.4108], ["N", 0.1667, 0.8333, 0.4108], ["N", 0.0, 0.0, 0.4108], ["N", 0.1667, 0.3333, 0.4108], ["N", 0.3333, 0.6667, 0.4108], ["N", 0.3333, 0.1667, 0.4108], ["N", 0.5, 0.5, 0.4108], ["N", 0.6667, 0.8333, 0.4108], ["N", 0.5, 0.0, 0.4108], ["N", 0.6667, 0.3333, 0.4108], ["N", 0.8333, 0.6667, 0.4108], ["N", 0.8333, 0.1667, 0.4108], ["Ga", 0.0, 0.5, 0.3698], ["Ga", 0.1667, 0.8333, 0.3698], ["Ga", 0.0, 0.0, 0.3698], ["Ga", 0.1667, 0.3333, 0.3698], ["Ga", 0.3333, 0.6667, 0.3698], ["Ga", 0.3333, 0.1667, 0.3698], ["Ga", 0.5, 0.5, 0.3698], ["Ga", 0.6667, 0.8333, 0.3698], ["Ga", 0.5, 0.0, 0.3698], ["Ga", 0.6667, 0.3333, 0.3698], ["Ga", 0.8333, 0.6667, 0.3698], ["Ga", 0.8333, 0.1667, 0.3698], ["N", 0.1667, 0.6667, 0.3564], ["N", 0.3333, 1.0, 0.3564], ["N", 0.1667, 0.1667, 0.3564], ["N", 0.3333, 0.5, 0.3564], ["N", 0.5, 0.8333, 0.3564], ["N", 0.5, 0.3333, 0.3564], ["N", 0.6667, 0.6667, 0.3564], ["N", 0.8333, 1.0, 0.3564], ["N", 0.6667, 0.1667, 0.3564], ["N", 0.8333, 0.5, 0.3564], ["N", 0.0, 0.8333, 0.3564], ["N", 1.0, 0.3333, 0.3564], ["H", 0.3333, 1.0, 0.3351], ["H", 0.1667, 0.1667, 0.3351], ["H", 0.3333, 0.5, 0.3351], ["H", 0.5, 0.8333, 0.3351], ["H", 0.6667, 0.6667, 0.3351], ["H", 0.6667, 0.1667, 0.3351], ["H", 0.8333, 0.5, 0.3351], ["H", 0.0, 0.8333, 0.3351], ["H", 1.0, 0.3333, 0.3351], ["Ga", 0.0062, 0.4942, 0.9967], ["Ga", 0.1688, 0.8323, 0.9991], ["Ga", 0.0029, 0.0031, 0.9988], ["Ga", 0.1681, 0.3308, 0.0014], ["Ga", 0.3378, 0.6678, 0.9991], ["Ga", 0.3315, 0.1671, 0.0014], ["Ga", 0.5009, 0.5032, 0.0006], ["Ga", 0.6713, 0.8377, 0.9987], ["Ga", 0.4985, 0.9989, 0.9997], ["Ga", 0.6665, 0.3375, 0.001], ["Ga", 0.8384, 0.6703, 0.0012], ["Ga", 0.832, 0.1658, 0.0012], ["N", 0.1678, 0.6636, 0.0126], ["N", 0.3322, 0.9993, 0.0135], ["N", 0.1665, 0.1662, 0.0147], ["N", 0.3343, 0.5005, 0.0135], ["N", 0.5031, 0.8336, 0.0135], ["N", 0.4987, 0.3361, 0.0142], ["N", 0.6705, 0.6698, 0.0133], ["N", 0.8347, 0.0008, 0.0138], ["N", 0.6648, 0.169, 0.0135], ["N", 0.8405, 0.5017, 0.012], ["N", 0.004, 0.8349, 0.0131], ["N", 0.0005, 0.3308, 0.0135], ["Ga", 0.1667, 0.666, 0.0535], ["Ga", 0.3332, 0.9994, 0.0542], ["Ga", 0.1662, 0.1661, 0.0548], ["Ga", 0.3335, 0.5005, 0.0544], ["Ga", 0.5006, 0.8332, 0.054], ["Ga", 0.4996, 0.3338, 0.0547], ["Ga", 0.6672, 0.6676, 0.0543], ["Ga", 0.8335, 0.9996, 0.0542], ["Ga", 0.666, 0.1666, 0.0543], ["Ga", 0.8354, 0.5004, 0.0537], ["Ga", 0.0013, 0.8342, 0.054], ["Ga", 0.9999, 0.3335, 0.0543], ["N", 0.0, 0.5, 0.0678], ["N", 0.1667, 0.8333, 0.0678], ["N", 0.0, 0.0, 0.0678], ["N", 0.1667, 0.3333, 0.0678], ["N", 0.3333, 0.6667, 0.0678], ["N", 0.3333, 0.1667, 0.0678], ["N", 0.5, 0.5, 0.0678], ["N", 0.6667, 0.8333, 0.0678], ["N", 0.5, 0.0, 0.0678], ["N", 0.6667, 0.3333, 0.0678], ["N", 0.8333, 0.6667, 0.0678], ["N", 0.8333, 0.1667, 0.0678], ["Ga", 0.0, 0.5, 0.1087], ["Ga", 0.1667, 0.8333, 0.1087], ["Ga", 0.0, 0.0, 0.1087], ["Ga", 0.1667, 0.3333, 0.1087], ["Ga", 0.3333, 0.6667, 0.1087], ["Ga", 0.3333, 0.1667, 0.1087], ["Ga", 0.5, 0.5, 0.1087], ["Ga", 0.6667, 0.8333, 0.1087], ["Ga", 0.5, 0.0, 0.1087], ["Ga", 0.6667, 0.3333, 0.1087], ["Ga", 0.8333, 0.6667, 0.1087], ["Ga", 0.8333, 0.1667, 0.1087], ["N", 0.1667, 0.6667, 0.1221], ["N", 0.3333, 1.0, 0.1221], ["N", 0.1667, 0.1667, 0.1221], ["N", 0.3333, 0.5, 0.1221], ["N", 0.5, 0.8333, 0.1221], ["N", 0.5, 0.3333, 0.1221], ["N", 0.6667, 0.6667, 0.1221], ["N", 0.8333, 1.0, 0.1221], ["N", 0.6667, 0.1667, 0.1221], ["N", 0.8333, 0.5, 0.1221], ["N", 0.0, 0.8333, 0.1221], ["N", 1.0, 0.3333, 0.1221], ["Ga", 0.1667, 0.6667, 0.1631], ["Ga", 0.3333, 1.0, 0.1631], ["Ga", 0.1667, 0.1667, 0.1631], ["Ga", 0.3333, 0.5, 0.1631], ["Ga", 0.5, 0.8333, 0.1631], ["Ga", 0.5, 0.3333, 0.1631], ["Ga", 0.6667, 0.6667, 0.1631], ["Ga", 0.8333, 1.0, 0.1631], ["Ga", 0.6667, 0.1667, 0.1631], ["Ga", 0.8333, 0.5, 0.1631], ["Ga", 0.0, 0.8333, 0.1631], ["Ga", 1.0, 0.3333, 0.1631], ["N", 0.0, 0.5, 0.1765], ["N", 0.1667, 0.8333, 0.1765], ["N", 0.0, 0.0, 0.1765], ["N", 0.1667, 0.3333, 0.1765], ["N", 0.3333, 0.6667, 0.1765], ["N", 0.3333, 0.1667, 0.1765], ["N", 0.5, 0.5, 0.1765], ["N", 0.6667, 0.8333, 0.1765], ["N", 0.5, 0.0, 0.1765], ["N", 0.6667, 0.3333, 0.1765], ["N", 0.8333, 0.6667, 0.1765], ["N", 0.8333, 0.1667, 0.1765], ["Ga", 0.0, 0.5, 0.2174], ["Ga", 0.1667, 0.8333, 0.2174], ["Ga", 0.0, 0.0, 0.2174], ["Ga", 0.1667, 0.3333, 0.2174], ["Ga", 0.3333, 0.6667, 0.2174], ["Ga", 0.3333, 0.1667, 0.2174], ["Ga", 0.5, 0.5, 0.2174], ["Ga", 0.6667, 0.8333, 0.2174], ["Ga", 0.5, 0.0, 0.2174], ["Ga", 0.6667, 0.3333, 0.2174], ["Ga", 0.8333, 0.6667, 0.2174], ["Ga", 0.8333, 0.1667, 0.2174], ["N", 0.1667, 0.6667, 0.2308], ["N", 0.3333, 1.0, 0.2308], ["N", 0.1667, 0.1667, 0.2308], ["N", 0.3333, 0.5, 0.2308], ["N", 0.5, 0.8333, 0.2308], ["N", 0.5, 0.3333, 0.2308], ["N", 0.6667, 0.6667, 0.2308], ["N", 0.8333, 1.0, 0.2308], ["N", 0.6667, 0.1667, 0.2308], ["N", 0.8333, 0.5, 0.2308], ["N", 0.0, 0.8333, 0.2308], ["N", 1.0, 0.3333, 0.2308], ["H", 0.3333, 1.0, 0.2522], ["H", 0.1667, 0.1667, 0.2522], ["H", 0.3333, 0.5, 0.2522], ["H", 0.5, 0.8333, 0.2522], ["H", 0.6667, 0.6667, 0.2522], ["H", 0.6667, 0.1667, 0.2522], ["H", 0.8333, 0.5, 0.2522], ["H", 0.0, 0.8333, 0.2522], ["H", 1.0, 0.3333, 0.2522], ["Mg", 0.0056, 0.6487, 0.9442], ["Mg", 0.18, 0.7174, 0.8832], ["O", 0.8392, 0.9421, 0.7974], ["Al", 0.96, 0.7854, 0.8862], ["Al", 0.7475, 0.6281, 0.8318], ["N", 0.1667, 0.3205, 0.6294], ["Al", 0.9027, 0.3023, 0.9383], ["Al", 0.9222, 0.5669, 0.7983], ["N", 0.3227, 0.8355, 0.667], ["Al", 0.5209, 0.5919, 0.7482], ["O", 0.1047, 0.5089, 0.7372], ["Al", 0.6594, 0.0087, 0.9472], ["O", 0.0727, 0.7021, 0.7779], ["O", 0.6114, 0.1543, 0.7668], ["Al", 0.6601, 0.8088, 0.7967], ["Mg", 0.5037, 0.8497, 0.6507], ["O", 0.8247, 0.6692, 0.6245], ["O", 0.2118, 0.1979, 0.9113], ["Al", 0.1541, 0.1559, 0.645], ["O", 0.4958, 0.4998, 0.6215], ["O", 0.0172, 0.998, 0.6264], ["O", 0.8704, 0.4719, 0.7672], ["N", 0.1114, 0.2755, 0.8561], ["Al", 0.6526, 0.1992, 0.8993], ["N", 0.0431, 0.2727, 0.7782], ["Mg", 0.3803, 0.7568, 0.8331], ["N", 0.4916, 0.9917, 0.9599], ["O", 0.6164, 0.6296, 0.716], ["Al", 0.4881, 0.043, 0.7435], ["Al", 0.2781, 0.2832, 0.8468], ["Mg", 0.9313, 0.0699, 0.7612], ["O", 0.3226, 0.1725, 0.9627], ["O", 0.0301, 0.5453, 0.6251], ["O", 0.9295, 0.4549, 0.825], ["Al", 0.6932, 0.6932, 0.897], ["Al", 0.9666, 0.883, 0.7942], ["O", 0.6596, 0.1541, 0.8253], ["Mg", 0.3613, 0.5488, 0.8839], ["Mg", 0.4861, 0.1729, 0.9482], ["N", 0.1059, 0.0192, 0.8149], ["O", 0.5353, 0.4516, 0.7637], ["Mg", 0.8183, 0.277, 0.762], ["Mg", 0.3302, 0.8547, 0.7072], ["Mg", 0.5258, 0.45, 0.8031], ["Al", 0.9941, 0.7176, 0.698], ["Al", 0.2459, 0.7739, 0.7883], ["O", 0.5308, 0.5443, 0.9609], ["N", 0.5348, 0.7061, 0.9042], ["O", 0.8911, 0.7075, 0.8088], ["N", 0.6193, 0.5001, 0.6648], ["N", 0.3269, 0.4716, 0.7431], ["O", 0.7742, 0.3551, 0.6741], ["Mg", 0.1064, 0.4445, 0.8356], ["Mg", 0.1897, 0.9617, 0.7476], ["O", 0.2473, 0.6118, 0.8581], ["O", 0.1255, 0.7688, 0.7239], ["O", 0.3222, 0.6715, 0.6262], ["Al", 0.3689, 0.1623, 0.6939], ["Al", 0.1962, 0.4887, 0.9466], ["Mg", 0.0023, 0.8255, 0.6416], ["Al", 0.3657, 0.2272, 0.8913], ["Al", 0.7172, 0.0475, 0.7085], ["Al", 0.1212, 0.2879, 0.8955], ["O", 0.6792, 0.0083, 0.6722], ["O", 0.7822, 0.332, 0.9206], ["Al", 0.652, 0.0017, 0.8405], ["O", 0.8431, 0.0051, 0.7228], ["Al", 0.9019, 0.382, 0.699], ["O", 0.1118, 0.8464, 0.8655], ["N", 0.0241, 0.4746, 0.9562], ["O", 0.6779, 0.5407, 0.9133], ["Mg", 0.8446, 0.5028, 0.6441], ["Mg", 0.217, 0.478, 0.7071], ["Al", 0.7463, 0.3341, 0.8348], ["Mg", 0.0075, 0.0303, 0.6976], ["O", 0.8941, 0.5408, 0.7133], ["O", 0.0488, 0.4045, 0.6801], ["N", 0.4588, 0.3349, 0.7088], ["O", 0.9877, 0.6539, 0.9029], ["N", 0.6536, 0.0336, 0.9085], ["N", 0.6818, 0.8501, 0.9576], ["Al", 0.0093, 0.2912, 0.6494], ["O", 0.5053, 0.009, 0.6254], ["Al", 0.2053, 0.9713, 0.8389], ["Al", 0.3585, 0.9905, 0.6456], ["O", 0.619, 0.6574, 0.8175], ["Mg", 0.3294, 0.5054, 0.6399], ["Al", 0.5129, 0.3314, 0.6418], ["O", 0.2105, 0.4584, 0.9107], ["Al", 0.3832, 0.3325, 0.7434], ["O", 0.8089, 0.2319, 0.7204], ["O", 0.6896, 0.4512, 0.8217], ["O", 0.9225, 0.8261, 0.6954], ["Al", 0.3362, 0.8261, 0.947], ["Al", 0.1783, 0.7019, 0.6436], ["Al", 0.5086, 0.8628, 0.8963], ["O", 0.4889, 0.1939, 0.9072], ["O", 0.1761, 0.8055, 0.9602], ["N", 0.3479, 0.6638, 0.9582], ["O", 0.0224, 0.6858, 0.6639], ["O", 0.351, 0.9177, 0.7661], ["O", 0.368, 0.5341, 0.6793], ["O", 0.2014, 0.0943, 0.6772], ["O", 0.9854, 0.9083, 0.7569], ["O", 0.1818, 0.3296, 0.9619], ["O", 0.2517, 0.6152, 0.7931], ["Al", 0.4993, 0.5042, 0.6918], ["Al", 0.859, 0.8661, 0.9454], ["O", 0.6617, 0.802, 0.6303], ["O", 0.1912, 0.8633, 0.6245], ["Mg", 0.1916, 0.2017, 0.7896], ["O", 0.3956, 0.3875, 0.8745], ["O", 0.5642, 0.8869, 0.8096], ["Mg", 0.973, 0.0963, 0.8316], ["O", 0.7189, 0.3185, 0.8703], ["Al", 0.6677, 0.5167, 0.9492], ["N", 0.0127, 0.0104, 0.96], ["Mg", 0.8015, 0.482, 0.8954], ["Mg", 0.507, 0.034, 0.7987], ["O", 0.3376, 0.8141, 0.9098], ["O", 0.3351, 0.1916, 0.626], ["O", 0.3369, 0.3393, 0.8133], ["O", 0.2603, 0.1656, 0.755], ["O", 0.4707, 0.1632, 0.664], ["O", 0.9985, 0.1387, 0.6672], ["Mg", 0.7867, 0.8048, 0.7291], ["O", 0.5432, 0.9539, 0.7218], ["Al", 0.6571, 0.633, 0.6376], ["O", 0.6575, 0.3386, 0.6237], ["O", 0.8054, 0.1616, 0.9623], ["O", 0.504, 0.8925, 0.8606], ["O", 0.3607, 0.0419, 0.7194], ["O", 0.8049, 0.0222, 0.8539], ["N", 0.8622, 0.8542, 0.9065], ["O", 0.9615, 0.2176, 0.9133], ["Al", 0.1803, 0.4563, 0.7661], ["Al", 0.5186, 0.687, 0.9444], ["Mg", 0.6746, 0.18, 0.6493], ["Mg", 0.6796, 0.4293, 0.6999], ["Mg", 0.8216, 0.0122, 0.6458], ["O", 0.304, 0.1356, 0.858], ["O", 0.6356, 0.7559, 0.7621], ["O", 0.7917, 0.6687, 0.8668], ["O", 0.8353, 0.6742, 0.9599], ["Al", 0.0149, 0.5987, 0.745], ["N", 0.8459, 0.1951, 0.6288], ["Al", 0.1712, 0.1663, 0.9484], ["O", 0.6372, 0.3583, 0.9633], ["O", 0.2976, 0.8843, 0.8198], ["Mg", 0.8341, 0.0334, 0.8947]]}, "structure_after_r2scan": {"lattice_angstrom": [[9.567, 5.524, 0.0], [-9.567, 5.524, 0.0], [0.0, 0.0, 47.778]], "sites_fractional": [["Ga", 0.0069, 0.5045, 0.5872], ["Ga", 0.1712, 0.8397, 0.5855], ["Ga", 0.0005, 1.0, 0.5873], ["Ga", 0.1616, 0.3291, 0.5899], ["Ga", 0.3307, 0.6676, 0.5871], ["Ga", 0.3322, 0.1714, 0.5868], ["Ga", 0.4947, 0.4983, 0.5829], ["Ga", 0.6657, 0.8299, 0.5887], ["Ga", 0.5035, 0.0033, 0.5868], ["Ga", 0.6653, 0.3318, 0.5854], ["Ga", 0.8334, 0.6652, 0.5853], ["Ga", 0.837, 0.1763, 0.5905], ["N", 0.1698, 0.6732, 0.5729], ["N", 0.3374, 0.0065, 0.5737], ["N", 0.1645, 0.166, 0.5737], ["N", 0.3267, 0.4988, 0.5736], ["N", 0.5018, 0.8333, 0.5749], ["N", 0.4989, 0.333, 0.5724], ["N", 0.6669, 0.6675, 0.5732], ["N", 0.8315, 0.9996, 0.5759], ["N", 0.6687, 0.1672, 0.5734], ["N", 0.8352, 0.4996, 0.5738], ["N", 0.0002, 0.8333, 0.5737], ["N", 0.0028, 0.3369, 0.5739], ["Ga", 0.1669, 0.6671, 0.5326], ["Ga", 0.3345, 0.0015, 0.5328], ["Ga", 0.1664, 0.1674, 0.5331], ["Ga", 0.3304, 0.4991, 0.5329], ["Ga", 0.5005, 0.8332, 0.5334], ["Ga", 0.4997, 0.3324, 0.5321], ["Ga", 0.6671, 0.6679, 0.5324], ["Ga", 0.8328, 0.0006, 0.5341], ["Ga", 0.6678, 0.1665, 0.533], ["Ga", 0.8342, 0.4997, 0.5328], ["Ga", 0.0003, 0.8339, 0.5327], ["Ga", 0.0005, 0.3334, 0.5336], ["N", 0.0, 0.5, 0.5195], ["N", 0.1667, 0.8333, 0.5195], ["N", 0.0, 0.0, 0.5195], ["N", 0.1667, 0.3333, 0.5195], ["N", 0.3333, 0.6667, 0.5195], ["N", 0.3333, 0.1667, 0.5195], ["N", 0.5, 0.5, 0.5195], ["N", 0.6667, 0.8333, 0.5195], ["N", 0.5, 0.0, 0.5195], ["N", 0.6667, 0.3333, 0.5195], ["N", 0.8333, 0.6667, 0.5195], ["N", 0.8333, 0.1667, 0.5195], ["Ga", 0.0, 0.5, 0.4785], ["Ga", 0.1667, 0.8333, 0.4785], ["Ga", 0.0, 0.0, 0.4785], ["Ga", 0.1667, 0.3333, 0.4785], ["Ga", 0.3333, 0.6667, 0.4785], ["Ga", 0.3333, 0.1667, 0.4785], ["Ga", 0.5, 0.5, 0.4785], ["Ga", 0.6667, 0.8333, 0.4785], ["Ga", 0.5, 0.0, 0.4785], ["Ga", 0.6667, 0.3333, 0.4785], ["Ga", 0.8333, 0.6667, 0.4785], ["Ga", 0.8333, 0.1667, 0.4785], ["N", 0.1667, 0.6667, 0.4651], ["N", 0.3333, 1.0, 0.4651], ["N", 0.1667, 0.1667, 0.4651], ["N", 0.3333, 0.5, 0.4651], ["N", 0.5, 0.8333, 0.4651], ["N", 0.5, 0.3333, 0.4651], ["N", 0.6667, 0.6667, 0.4651], ["N", 0.8333, 1.0, 0.4651], ["N", 0.6667, 0.1667, 0.4651], ["N", 0.8333, 0.5, 0.4651], ["N", 0.0, 0.8333, 0.4651], ["N", 1.0, 0.3333, 0.4651], ["Ga", 0.1667, 0.6667, 0.4242], ["Ga", 0.3333, 1.0, 0.4242], ["Ga", 0.1667, 0.1667, 0.4242], ["Ga", 0.3333, 0.5, 0.4242], ["Ga", 0.5, 0.8333, 0.4242], ["Ga", 0.5, 0.3333, 0.4242], ["Ga", 0.6667, 0.6667, 0.4242], ["Ga", 0.8333, 1.0, 0.4242], ["Ga", 0.6667, 0.1667, 0.4242], ["Ga", 0.8333, 0.5, 0.4242], ["Ga", 0.0, 0.8333, 0.4242], ["Ga", 1.0, 0.3333, 0.4242], ["N", 0.0, 0.5, 0.4108], ["N", 0.1667, 0.8333, 0.4108], ["N", 0.0, 0.0, 0.4108], ["N", 0.1667, 0.3333, 0.4108], ["N", 0.3333, 0.6667, 0.4108], ["N", 0.3333, 0.1667, 0.4108], ["N", 0.5, 0.5, 0.4108], ["N", 0.6667, 0.8333, 0.4108], ["N", 0.5, 0.0, 0.4108], ["N", 0.6667, 0.3333, 0.4108], ["N", 0.8333, 0.6667, 0.4108], ["N", 0.8333, 0.1667, 0.4108], ["Ga", 0.0, 0.5, 0.3698], ["Ga", 0.1667, 0.8333, 0.3698], ["Ga", 0.0, 0.0, 0.3698], ["Ga", 0.1667, 0.3333, 0.3698], ["Ga", 0.3333, 0.6667, 0.3698], ["Ga", 0.3333, 0.1667, 0.3698], ["Ga", 0.5, 0.5, 0.3698], ["Ga", 0.6667, 0.8333, 0.3698], ["Ga", 0.5, 0.0, 0.3698], ["Ga", 0.6667, 0.3333, 0.3698], ["Ga", 0.8333, 0.6667, 0.3698], ["Ga", 0.8333, 0.1667, 0.3698], ["N", 0.1667, 0.6667, 0.3564], ["N", 0.3333, 1.0, 0.3564], ["N", 0.1667, 0.1667, 0.3564], ["N", 0.3333, 0.5, 0.3564], ["N", 0.5, 0.8333, 0.3564], ["N", 0.5, 0.3333, 0.3564], ["N", 0.6667, 0.6667, 0.3564], ["N", 0.8333, 1.0, 0.3564], ["N", 0.6667, 0.1667, 0.3564], ["N", 0.8333, 0.5, 0.3564], ["N", 0.0, 0.8333, 0.3564], ["N", 1.0, 0.3333, 0.3564], ["H", 0.3333, 1.0, 0.3351], ["H", 0.1667, 0.1667, 0.3351], ["H", 0.3333, 0.5, 0.3351], ["H", 0.5, 0.8333, 0.3351], ["H", 0.6667, 0.6667, 0.3351], ["H", 0.6667, 0.1667, 0.3351], ["H", 0.8333, 0.5, 0.3351], ["H", 0.0, 0.8333, 0.3351], ["H", 1.0, 0.3333, 0.3351], ["Ga", 0.005, 0.4924, 0.9968], ["Ga", 0.167, 0.8306, 0.9993], ["Ga", 0.0015, 0.0017, 0.9989], ["Ga", 0.1669, 0.3291, 0.0014], ["Ga", 0.3361, 0.6661, 0.9992], ["Ga", 0.3299, 0.1657, 0.0015], ["Ga", 0.4993, 0.5018, 0.0008], ["Ga", 0.6696, 0.836, 0.9988], ["Ga", 0.4966, 0.9969, 0.9999], ["Ga", 0.6648, 0.3357, 0.0012], ["Ga", 0.8367, 0.6685, 0.0012], ["Ga", 0.8304, 0.1644, 0.0012], ["N", 0.1666, 0.6623, 0.0127], ["N", 0.3306, 0.998, 0.0136], ["N", 0.1653, 0.165, 0.0147], ["N", 0.3329, 0.4991, 0.0136], ["N", 0.5016, 0.8319, 0.0136], ["N", 0.4972, 0.3349, 0.0143], ["N", 0.6691, 0.6681, 0.0134], ["N", 0.8333, 0.9997, 0.0138], ["N", 0.6635, 0.1675, 0.0136], ["N", 0.839, 0.5001, 0.0121], ["N", 0.0025, 0.8333, 0.0131], ["N", 0.9994, 0.329, 0.0135], ["Ga", 0.1665, 0.6657, 0.0535], ["Ga", 0.3329, 0.9993, 0.0542], ["Ga", 0.1661, 0.1662, 0.0548], ["Ga", 0.3334, 0.5004, 0.0544], ["Ga", 0.5004, 0.833, 0.054], ["Ga", 0.4993, 0.3336, 0.0547], ["Ga", 0.6671, 0.6676, 0.0543], ["Ga", 0.8333, 0.9996, 0.0542], ["Ga", 0.6658, 0.1664, 0.0543], ["Ga", 0.8352, 0.5002, 0.0537], ["Ga", 0.0011, 0.834, 0.054], ["Ga", 0.9998, 0.3333, 0.0543], ["N", 0.0, 0.5, 0.0678], ["N", 0.1667, 0.8333, 0.0678], ["N", 0.0, 0.0, 0.0678], ["N", 0.1667, 0.3333, 0.0678], ["N", 0.3333, 0.6667, 0.0678], ["N", 0.3333, 0.1667, 0.0678], ["N", 0.5, 0.5, 0.0678], ["N", 0.6667, 0.8333, 0.0678], ["N", 0.5, 0.0, 0.0678], ["N", 0.6667, 0.3333, 0.0678], ["N", 0.8333, 0.6667, 0.0678], ["N", 0.8333, 0.1667, 0.0678], ["Ga", 0.0, 0.5, 0.1087], ["Ga", 0.1667, 0.8333, 0.1087], ["Ga", 0.0, 0.0, 0.1087], ["Ga", 0.1667, 0.3333, 0.1087], ["Ga", 0.3333, 0.6667, 0.1087], ["Ga", 0.3333, 0.1667, 0.1087], ["Ga", 0.5, 0.5, 0.1087], ["Ga", 0.6667, 0.8333, 0.1087], ["Ga", 0.5, 0.0, 0.1087], ["Ga", 0.6667, 0.3333, 0.1087], ["Ga", 0.8333, 0.6667, 0.1087], ["Ga", 0.8333, 0.1667, 0.1087], ["N", 0.1667, 0.6667, 0.1221], ["N", 0.3333, 1.0, 0.1221], ["N", 0.1667, 0.1667, 0.1221], ["N", 0.3333, 0.5, 0.1221], ["N", 0.5, 0.8333, 0.1221], ["N", 0.5, 0.3333, 0.1221], ["N", 0.6667, 0.6667, 0.1221], ["N", 0.8333, 1.0, 0.1221], ["N", 0.6667, 0.1667, 0.1221], ["N", 0.8333, 0.5, 0.1221], ["N", 0.0, 0.8333, 0.1221], ["N", 1.0, 0.3333, 0.1221], ["Ga", 0.1667, 0.6667, 0.1631], ["Ga", 0.3333, 1.0, 0.1631], ["Ga", 0.1667, 0.1667, 0.1631], ["Ga", 0.3333, 0.5, 0.1631], ["Ga", 0.5, 0.8333, 0.1631], ["Ga", 0.5, 0.3333, 0.1631], ["Ga", 0.6667, 0.6667, 0.1631], ["Ga", 0.8333, 1.0, 0.1631], ["Ga", 0.6667, 0.1667, 0.1631], ["Ga", 0.8333, 0.5, 0.1631], ["Ga", 0.0, 0.8333, 0.1631], ["Ga", 1.0, 0.3333, 0.1631], ["N", 0.0, 0.5, 0.1765], ["N", 0.1667, 0.8333, 0.1765], ["N", 0.0, 0.0, 0.1765], ["N", 0.1667, 0.3333, 0.1765], ["N", 0.3333, 0.6667, 0.1765], ["N", 0.3333, 0.1667, 0.1765], ["N", 0.5, 0.5, 0.1765], ["N", 0.6667, 0.8333, 0.1765], ["N", 0.5, 0.0, 0.1765], ["N", 0.6667, 0.3333, 0.1765], ["N", 0.8333, 0.6667, 0.1765], ["N", 0.8333, 0.1667, 0.1765], ["Ga", 0.0, 0.5, 0.2174], ["Ga", 0.1667, 0.8333, 0.2174], ["Ga", 0.0, 0.0, 0.2174], ["Ga", 0.1667, 0.3333, 0.2174], ["Ga", 0.3333, 0.6667, 0.2174], ["Ga", 0.3333, 0.1667, 0.2174], ["Ga", 0.5, 0.5, 0.2174], ["Ga", 0.6667, 0.8333, 0.2174], ["Ga", 0.5, 0.0, 0.2174], ["Ga", 0.6667, 0.3333, 0.2174], ["Ga", 0.8333, 0.6667, 0.2174], ["Ga", 0.8333, 0.1667, 0.2174], ["N", 0.1667, 0.6667, 0.2308], ["N", 0.3333, 1.0, 0.2308], ["N", 0.1667, 0.1667, 0.2308], ["N", 0.3333, 0.5, 0.2308], ["N", 0.5, 0.8333, 0.2308], ["N", 0.5, 0.3333, 0.2308], ["N", 0.6667, 0.6667, 0.2308], ["N", 0.8333, 1.0, 0.2308], ["N", 0.6667, 0.1667, 0.2308], ["N", 0.8333, 0.5, 0.2308], ["N", 0.0, 0.8333, 0.2308], ["N", 1.0, 0.3333, 0.2308], ["H", 0.3333, 1.0, 0.2522], ["H", 0.1667, 0.1667, 0.2522], ["H", 0.3333, 0.5, 0.2522], ["H", 0.5, 0.8333, 0.2522], ["H", 0.6667, 0.6667, 0.2522], ["H", 0.6667, 0.1667, 0.2522], ["H", 0.8333, 0.5, 0.2522], ["H", 0.0, 0.8333, 0.2522], ["H", 1.0, 0.3333, 0.2522], ["Mg", 0.0013, 0.6444, 0.9441], ["Mg", 0.1739, 0.7147, 0.883], ["O", 0.8273, 0.9323, 0.7974], ["Al", 0.953, 0.7801, 0.886], ["Al", 0.7352, 0.6186, 0.8322], ["N", 0.1609, 0.3143, 0.6296], ["Al", 0.8976, 0.2983, 0.9382], ["Al", 0.9138, 0.5611, 0.7984], ["N", 0.3162, 0.8273, 0.6674], ["Al", 0.5081, 0.5829, 0.7484], ["O", 0.0892, 0.4957, 0.7372], ["Al", 0.6555, 0.0056, 0.9473], ["O", 0.063, 0.6953, 0.778], ["O", 0.6009, 0.1449, 0.7672], ["Al", 0.6486, 0.7997, 0.7973], ["Mg", 0.4974, 0.8407, 0.6513], ["O", 0.8208, 0.6644, 0.625], ["O", 0.2073, 0.1953, 0.9112], ["Al", 0.1484, 0.1496, 0.6451], ["O", 0.4924, 0.4984, 0.6215], ["O", 0.0139, 0.9923, 0.6265], ["O", 0.8599, 0.4644, 0.7675], ["N", 0.1053, 0.272, 0.856], ["Al", 0.6471, 0.1948, 0.8994], ["N", 0.0293, 0.2606, 0.7785], ["Mg", 0.3729, 0.7527, 0.8338], ["N", 0.4873, 0.9877, 0.9602], ["O", 0.6046, 0.625, 0.7162], ["Al", 0.4786, 0.0328, 0.7438], ["Al", 0.271, 0.2786, 0.8467], ["Mg", 0.9189, 0.0595, 0.7615], ["O", 0.3193, 0.1692, 0.9629], ["O", 0.0271, 0.54, 0.625], ["O", 0.9194, 0.4494, 0.8252], ["Al", 0.687, 0.6887, 0.897], ["Al", 0.9537, 0.8727, 0.7942], ["O", 0.6498, 0.1475, 0.8256], ["Mg", 0.3551, 0.5443, 0.8839], ["Mg", 0.4823, 0.1701, 0.948], ["N", 0.0952, 0.0103, 0.8144], ["O", 0.5233, 0.4422, 0.7634], ["Mg", 0.8085, 0.269, 0.7625], ["Mg", 0.3209, 0.8454, 0.7077], ["Mg", 0.5155, 0.4422, 0.8029], ["Al", 0.9846, 0.7074, 0.6981], ["Al", 0.2353, 0.7636, 0.7886], ["O", 0.5283, 0.5428, 0.9613], ["N", 0.5293, 0.7026, 0.9044], ["O", 0.8783, 0.6978, 0.809], ["N", 0.613, 0.4931, 0.6652], ["N", 0.3145, 0.4623, 0.7434], ["O", 0.7696, 0.3466, 0.6741], ["Mg", 0.1013, 0.4419, 0.8349], ["Mg", 0.1783, 0.9515, 0.7482], ["O", 0.2404, 0.6075, 0.8584], ["O", 0.1146, 0.7594, 0.7242], ["O", 0.3179, 0.6661, 0.6262], ["Al", 0.3602, 0.1525, 0.6941], ["Al", 0.1931, 0.485, 0.9465], ["Mg", 0.9969, 0.8218, 0.6437], ["Al", 0.3598, 0.2228, 0.8909], ["Al", 0.7081, 0.0395, 0.7087], ["Al", 0.115, 0.2836, 0.8952], ["O", 0.6721, 0.001, 0.6724], ["O", 0.7764, 0.3278, 0.9209], ["Al", 0.6443, 0.9964, 0.8406], ["O", 0.8327, 0.9952, 0.7228], ["Al", 0.8956, 0.3742, 0.6996], ["O", 0.1041, 0.8414, 0.8653], ["N", 0.0208, 0.4705, 0.9564], ["O", 0.6721, 0.537, 0.9137], ["Mg", 0.8422, 0.4961, 0.6442], ["Mg", 0.2099, 0.4717, 0.7073], ["Al", 0.7363, 0.3275, 0.835], ["Mg", 0.9987, 0.0216, 0.6977], ["O", 0.8835, 0.5319, 0.7134], ["O", 0.0422, 0.3966, 0.6805], ["N", 0.4484, 0.3266, 0.7084], ["O", 0.9819, 0.6493, 0.903], ["N", 0.648, 0.0296, 0.9089], ["N", 0.6786, 0.8476, 0.9577], ["Al", 0.0037, 0.2849, 0.6498], ["O", 0.5002, 0.002, 0.6257], ["Al", 0.196, 0.9659, 0.8386], ["Al", 0.3538, 0.9816, 0.6462], ["O", 0.6067, 0.6493, 0.8183], ["Mg", 0.3243, 0.4999, 0.6401], ["Al", 0.5076, 0.3251, 0.6424], ["O", 0.2048, 0.454, 0.9107], ["Al", 0.3715, 0.3232, 0.743], ["O", 0.7983, 0.2231, 0.7206], ["O", 0.6749, 0.4413, 0.8226], ["O", 0.9159, 0.8183, 0.6938], ["Al", 0.3314, 0.8224, 0.9471], ["Al", 0.173, 0.6953, 0.6439], ["Al", 0.5027, 0.859, 0.8965], ["O", 0.4832, 0.1901, 0.9071], ["O", 0.1717, 0.8009, 0.9605], ["N", 0.3443, 0.6608, 0.9584], ["O", 0.0166, 0.6758, 0.6642], ["O", 0.3417, 0.9062, 0.7663], ["O", 0.362, 0.529, 0.6794], ["O", 0.1937, 0.0849, 0.677], ["O", 0.9706, 0.8945, 0.7568], ["O", 0.1809, 0.3276, 0.9621], ["O", 0.2348, 0.6014, 0.7938], ["Al", 0.4927, 0.4979, 0.6918], ["Al", 0.8562, 0.8653, 0.9451], ["O", 0.6582, 0.7974, 0.6304], ["O", 0.1866, 0.8579, 0.625], ["Mg", 0.1804, 0.1938, 0.7894], ["O", 0.3899, 0.3833, 0.8743], ["O", 0.5546, 0.8795, 0.8102], ["Mg", 0.965, 0.0927, 0.8311], ["O", 0.7137, 0.3131, 0.8706], ["Al", 0.664, 0.5139, 0.9494], ["N", 0.0101, 0.0084, 0.9601], ["Mg", 0.7946, 0.4773, 0.8954], ["Mg", 0.4965, 0.0255, 0.799], ["O", 0.3314, 0.8105, 0.91], ["O", 0.3326, 0.1912, 0.6262], ["O", 0.3269, 0.3297, 0.813], ["O", 0.2465, 0.1562, 0.7545], ["O", 0.4647, 0.155, 0.6644], ["O", 0.9921, 0.1317, 0.6674], ["Mg", 0.7761, 0.7951, 0.7298], ["O", 0.535, 0.9454, 0.7221], ["Al", 0.6525, 0.6274, 0.6381], ["O", 0.6519, 0.3333, 0.6238], ["O", 0.8011, 0.1585, 0.9625], ["O", 0.497, 0.8892, 0.861], ["O", 0.3518, 0.0332, 0.7199], ["O", 0.7973, 0.0163, 0.8538], ["N", 0.8565, 0.8498, 0.9065], ["O", 0.956, 0.2131, 0.9134], ["Al", 0.1659, 0.4438, 0.7662], ["Al", 0.5148, 0.6839, 0.9445], ["Mg", 0.6681, 0.1727, 0.6493], ["Mg", 0.6683, 0.413, 0.6995], ["Mg", 0.8147, 0.0062, 0.646], ["O", 0.295, 0.1299, 0.8579], ["O", 0.6216, 0.7454, 0.7628], ["O", 0.7844, 0.6629, 0.867], ["O", 0.8318, 0.6697, 0.9602], ["Al", 0.0037, 0.5899, 0.7453], ["N", 0.841, 0.19, 0.6289], ["Al", 0.1687, 0.164, 0.9482], ["O", 0.6336, 0.3559, 0.9637], ["O", 0.2873, 0.8756, 0.8199], ["Mg", 0.8279, 0.0287, 0.8945]]}, "definitions": "The barrier for holes is the channel's valence edge less the insulator's, and that for electrons is the insulator's conduction edge less the channel's. By our own rule, the glass's valence edge passes over one filled level for every 20 anions, which in oxides usually puts it 0.2 to 0.7 eV under the highest, and with nitrogen can put it further. Its conduction edge passes over up to as many empty levels that are spread over fewer than ten atoms.", "run_times": ["r²SCAN and HSE06 on the channel's crystal (4 atoms): 11 s on 16 vCPUs (Intel Xeon).", "melt, quench and vibrations of the glass with PET-MAD, 6 runs (131 atoms): 2,327 to 3,266 s each on 4 vCPUs (AMD EPYC).", "r²SCAN relaxation of the glass in the DFT code, 6 runs (131 atoms): 96 to 586 s each on 16 vCPUs (AMD EPYC, Intel Xeon).", "levels of the glass in the DFT code, once with HSE06 and twice with dielectric-dependent PBE0, 6 runs (131 atoms): 287 to 531 s each on 16 vCPUs (AMD EPYC, Intel Xeon).", "melt and quench of the insulator on the channel with PET-MAD, 10 runs (318 atoms): 1,454 to 3,241 s each on 16 vCPUs (AMD EPYC, Intel Xeon).", "r²SCAN relaxation of the stack in the DFT code, 10 runs (408 atoms): 329 to 1,126 s each on 16 vCPUs (AMD EPYC, Intel Xeon)."]}